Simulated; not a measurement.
{"formula": "SrHfPt2", "space_group": "P4/mmm", "property": "electric field gradients and quadrupole couplings", "method": {"name": "r²SCAN", "program": "dft", "known_error": "These runs use's own PAW data, which differ from the ground state's."}, "notes": ["The gradients are for atoms at rest. Vzz is the tensor's principal value of largest size. A coupling is the size of eQVzz/h, for the isotope's tabulated quadrupole moment Q (Stone, IAEA, INDC(NDS)-0833, 2021).", "Spin–orbit coupling is left out, which can move the gradients at and beside Hf and Pt. In our tests it moved some heavy elements' by next to nothing, and Bi's in Bi₂Se₃ by over half.", "We haven't compared a gradient at Pt with measurement, so the known error doesn't cover it."], "caution": "Some of these results are doubtful; see the notes after them.", "values": {"sites": {"Sr": {"Vzz_1e21_V_per_m2": -9.19, "asymmetry": 0.0, "isotope": "87Sr", "quadrupole_coupling_size_MHz": 67.8, "highest_NQR_line_MHz": 11.3}, "Hf": {"Vzz_1e21_V_per_m2": 13.5, "asymmetry": 0.0, "isotope": "177Hf", "quadrupole_coupling_size_MHz": 1103, "highest_NQR_line_MHz": 236}, "Pt": {"Vzz_1e21_V_per_m2": -14.2, "asymmetry": 0.0, "Vzz_axis": "along c (towards a neighbouring Pt)"}}}, "structure": {"cell": {"a": 3.387, "c": 7.47}, "sites": [["Sr", "1a", 0, 0, 0], ["Hf", "1b", 0, 0, 0.5], ["Pt", "2h", 0.5, 0.5, 0.3066]], "relaxed_in": "r²SCAN", "starting_structure": "a calculated one from the Alexandria database"}, "ground_state": {"method": "r²SCAN", "program": "dft", "energy_above_hull_meV_per_atom": 59, "magnetic_order": "none"}, "notes_on_the_results": {"notes": ["By Löwdin's projections in the DFT code, Pt's d orbitals hold 9.01 electrons, and dxy + dx²−y² − (dxz + dyz)/2 − dz² is −0.03, with z along the axis of Vzz. These counts move charge from anions to cations, so they compare only between sites with like neighbours, and to about 0.03 electron. A positive imbalance makes Vzz more positive, but uneven p orbitals, which aren't counted, often outweigh it.", "The gradient at Pt is what is left of large parts that cancel.", "At Sr and Hf, a coarser mesh of k-points may change the gradient by up to a quarter, or by 0.04 × 10²¹ V/m² where it is small."]}, "run_times": {"this_property": ["r²SCAN single point with electric field gradients (4 atoms, 11,520 k-points): 2.9 min on 4 vCPUs (Intel Xeon).", "r²SCAN single point with electric field gradients on a coarser k-mesh as a check (4 atoms, 4,536 k-points): 41 s on 4 vCPUs (Intel Xeon).", "r²SCAN single point (4 atoms, 2,352 k-points): 25 s on 4 vCPUs (AMD EPYC).", "Together these used 16 vCPU-minutes."]}}